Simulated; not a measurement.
{"formula": "LaRh2Ga2", "space_group": "I4/mmm", "property": "plasma frequency and Fermi velocity", "method": {"name": "r²SCAN", "program": "The DFT code and BoltzTraP2 26.3.1", "known_error": "In our tests on 28 metals, its plasma frequencies missed the measured ones by 13% in the median and were mostly too high, most of all in the magnets Fe and FeSn, at 1.7 and 2.6 times the measured."}, "notes": ["BoltzTraP2 interpolated the bands from 525 irreducible k-points. The sums over the Fermi surface are at 300 K, without spin–orbit coupling. The plasma frequency is Drude's, unscreened. All electrons are taken to have one mean free path λ, which isn't calculated. Correlations that make electrons heavier are left out."], "structure": {"cell": {"a": 4.313, "c": 10.117}, "sites": [["La", "2a", 0, 0, 0], ["Rh", "4d", 0, 0.5, 0.25], ["Ga", "4e", 0, 0, 0.3677]], "relaxed_in": "r²SCAN", "starting_structure": "a calculated one from the Alexandria database"}, "values": {"plasma_frequency_eV": 4.5, "rms_fermi_velocity_1e5_m_per_s": 5.82, "resistivity_times_mean_free_path_1e-16_ohm_m2": 15.2, "lowest_plasma_frequency_eV": 3.47, "highest_plasma_frequency_eV": 6.06, "resistivity_times_mean_free_path_along_best_axis_1e-16_ohm_m2": 8.97, "resistivity_times_mean_free_path_along_worst_axis_1e-16_ohm_m2": 23.4}, "ground_state": {"method": "r²SCAN", "program": "dft", "energy_above_hull_meV_per_atom": 0, "magnetic_order": "none"}, "notes_on_the_results": {"notes": ["The plasma frequency is 3.47 eV in the ab plane and 6.06 along c, with a root mean square of 4.50. On their own k-mesh, these sums have 0.43 states per eV and atom at the Fermi level.", "The resistivity times λ is 23.4 × 10⁻¹⁶ Ω m² in the ab plane and 8.97 along c, with a harmonic mean of 15.2."]}, "run_times": {"this_property": ["r²SCAN single point with band energies, 4 runs (5 atoms, 512 k-points): from 10 s (bands at 89 k-points) to 23 s (bands at 320 k-points) on 4 vCPUs (AMD EPYC), summing to 67 s.", "r²SCAN single point with band energies (5 atoms, 512 k-points, bands at 525 k-points): 7 s on 16 vCPUs (AMD EPYC).", "BoltzTraP2, band interpolation and Boltzmann transport, 3 runs (5 atoms, 5 bands): from 7 s (89 irreducible k-points) to 7 s (525 irreducible k-points) on 4 vCPUs (AMD EPYC), summing to 21 s.", "Together these used 7.7 vCPU-minutes."]}}